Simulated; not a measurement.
{"formula": "Cu3ZnF7", "space_group": "R3m", "property": "magnetic moments under pressure", "method": {"name": "r²SCAN, from cells of slightly less and more volume with the shape and atoms relaxed, at 0 K", "program": "dft", "known_error": "In our tests of r²SCAN on three strongly magnetic metals, the net moment's fall with pressure was within 12% of the measured one in two of them, but three times too small in YFe₂, and in 29 crystals whose d ln m/d ln V was 1 or more, another meta-GGA found no magnetic order in half, and typically differed by a factor of two in the rest."}, "notes": ["The remaining notes are on the crystal's structure and ground state.", "Without a U, r²SCAN can turn an insulating oxide or halide with moments into a metal.", "r²SCAN can give a metal moments that are too large, or that the real one lacks, and can choose the wrong order."], "caution": "Some of these results are doubtful; see the notes after them.", "structure": {"cell": {"a": 8.614, "c": 7.14}, "sites": [["Cu", "9b", 0.1251, 0.8749, 0], ["Zn", "3a", 0, 0, 0.5758], ["F", "3a", 0, 0, 0.8604], ["F", "9b", 0.2101, 0.7899, 0.2014], ["F", "9b", 0.2074, 0.7926, 0.7873]], "relaxed_in": "r²SCAN", "starting_structure": "a calculated one from the Alexandria database"}, "values": {"log_moment_slope_with_log_volume": -0.02, "hydrostatic_bulk_modulus_GPa": 62.6}, "ground_state": {"method": "r²SCAN", "program": "dft", "energy_above_hull_meV_per_atom": 159, "magnetic_order": "ferromagnetic"}, "notes_on_the_results": {"notes": ["With 2% less and more volume (steps of 0.02 in ln V), and the shape and atoms relaxed, in the same magnetic order, the pressure changes by +1.28 and −1.22 GPa, which is a bulk modulus of 62.6 GPa. Each 1% of volume changes a by 0.29% and c by 0.41%.", "The integral of the spin density's size, which is 0.19 μB per atom, changes by +0.03% when squeezed and by −0.03% when stretched, so d ln m/d ln V is −0.02. The net moment doesn't change.", "Its elastic constants didn't settle whether the structure is mechanically stable, and these results are for it with its symmetry kept."]}, "run_times": {"this_property": ["r²SCAN relaxation in a fixed cell, 5 runs (11 atoms, 9×9×9 k-mesh, spin-polarised): from 20 s (1 step) to 53 s (5 steps) on 16 vCPUs (AMD EPYC), summing to 2.9 min."]}}